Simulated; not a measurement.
{"formula": "Fe2HfSi", "space_group": "Fm-3m", "property": "orbital make-up of the electronic states", "method": {"name": "r²SCAN, with Löwdin's projections of the states", "program": "our DFT code", "known_error": "In our tests on 61 crystals, our DFT code and VASP agreed within 0.05 eV on a centre and 1 point on a share nine times in ten, but another choice of orbitals often changes a share by 10 to 60% of itself, and typically moves a centre by 0.1 eV, or by 0.3 for an early metal's d and 0.7 for a metal's p."}, "notes": ["Our DFT code projects the states on free atoms' orbitals, made orthogonal by Löwdin's method, and our own script averages over energy, so counts and shares are approximate.", "A shell's centre is the mean energy of the middle 80% of its filled states, over all its element's atoms, and its marks are the means around their 10% and 90% points. Its count includes its share of the bonds, so a formally empty shell has one too.", "Energies are from the valence-band top, and states are counted down to −12 eV, or −17 for Hf 5d and Si 3p. A shell may have gaps between its marks, so its centre is a mean and needn't be a level. Weight in a distant band can pull a mark far out, and the centre too.", "The shares of the highest filled and the lowest empty state are means over any states that are degenerate with them. Those within 0.3 eV can differ, since a flatter band nearby can outweigh that state.", "The rest of the states lies in shells that aren't named, such as most elements' outer s, or in no orbital, as between the atoms. Most metals' empty p shells aren't projected on, so their neighbours' counts and shares take in part of that weight.", "These states are calculated without spin–orbit coupling, which would split Hf 5d.", "The remaining notes are on the crystal's structure and ground state.", "r²SCAN puts the magnetic metals Cr, Fe and Co too low in energy beside many of their compounds, so one that has been made can seem unstable, most of all where that element is among its competing phases.", "In an intermetallic compound, boride, carbide or silicide of a transition metal, the gap in r²SCAN can be too wide as well as too narrow."], "values": {"filled_shells": {"Fe 3d": {"electrons_per_atom": 7.1, "centre_eV": -1.58, "lower_mark_eV": -3.6, "upper_mark_eV": -0.6}, "Hf 5d": {"electrons_per_atom": 3.3, "centre_eV": -3.0, "lower_mark_eV": -6.8, "upper_mark_eV": -1.3}, "Si 3p": {"electrons_per_atom": 3.0, "centre_eV": -4.19, "lower_mark_eV": -6.0, "upper_mark_eV": -1.8}}, "shares_within_0.3_eV_of_the_valence_band_top_percent": {"Fe 3d": 79, "Hf 5d": 12, "Si 3p": 3, "the rest": 6}, "shares_within_0.3_eV_of_the_conduction_band_bottom_percent": {"Fe 3d": 90, "Si 3p": 5, "Hf 5d": 4, "the rest": 1}, "shares_of_the_highest_filled_state_percent": {"Fe 3d": 65, "Hf 5d": 27, "the rest": 9}, "shares_of_the_lowest_empty_state_percent": {"Fe 3d": 100}}, "structure": {"cell": {"a": 5.854}, "sites": [["Fe", "8c", 0.25, 0.25, 0.25], ["Hf", "4a", 0, 0, 0], ["Si", "4b", 0.5, 0.5, 0.5]], "relaxed_in": "r²SCAN", "starting_structure": "a calculated one from the Alexandria database"}, "ground_state": {"method": "r²SCAN", "program": "our DFT code", "energy_above_hull_meV_per_atom": 189, "magnetic_order": "none"}, "run_times": {"this_property": ["Our DFT code, r²SCAN single point with density of states (4 atoms, 9×9×9 k-mesh, 16×16×16 k-mesh for the density of states): 15 s on 4 vCPUs (Intel Xeon)."]}}